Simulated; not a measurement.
{"formula": "Ba3SrSn2O6", "space_group": "P-3m1", "property": "Seebeck coefficient against doping and temperature", "of": {"carriers": "holes"}, "method": {"name": "Boltzmann equation at a constant relaxation time, on r²SCAN's bands with spin–orbit coupling", "program": "The DFT code and BoltzTraP2 26.3.1", "known_error": "In our only tests with gaps over 1 eV in r²SCAN, on three oxides and TiCoSb, whose gaps reach 2.2 eV, it fell short of all 14 measured coefficients, typically by a third."}, "notes": ["BoltzTraP2 interpolated the bands from 77 k-points that symmetry leaves distinct, and misses further points near the edges by about 1 meV.", "Each mass is that of one parabolic band with as many holes and the same conductivity or Seebeck coefficient.", "The values without an axis are for grains of all orientations side by side.", "While one sign of carrier conducts, the coefficient depends on how the relaxation time changes with energy, and not on its length. The second set of values has scattering in proportion to the density of states, which in doped crystals missed measurements by more, nearly always falling short, and sometimes had the wrong sign.", "The highest power factor is sought among the dopings of 10¹⁷ to 10²¹ per cm³ that give the coefficient the carriers' own sign, and leave the Fermi level within 0.5 eV of the gap.", "Doping only moves the Fermi level in the static crystal's bands, which is crude at 10²¹ per cm³. Phonon drag and polarons are left out, and whether the crystal can be so doped or so heated isn't calculated.", "The remaining notes are on the crystal's structure and ground state.", "The gap in r²SCAN is typically 20 to 30% too narrow, by our tests."], "values": {"net_doping_per_cm3": [1e+18, 1e+19, 1e+20, 1e+21], "seebeck_coefficient_microvolt_per_K": {"300 K": [496, 301, 130, 41], "600 K": [603, 405, 219, 86], "900 K": [672, 474, 282, 122]}, "seebeck_coefficient_with_scattering_by_density_of_states_microvolt_per_K": {"300 K": [433, 239, 74, -21], "600 K": [526, 329, 142, 3], "900 K": [588, 390, 196, 36]}, "seebeck_coefficient_by_axis_microvolt_per_K": {"a": {"300 K": [497, 302, 131, 44], "600 K": [603, 406, 219, 83], "900 K": [668, 470, 277, 112]}, "c": {"300 K": [492, 297, 127, 20], "600 K": [601, 404, 219, 104], "900 K": [692, 495, 305, 172]}}, "conductivity_over_relaxation_time_1e18_per_ohm_m_s": {"300 K": [0.027, 0.27, 2.4, 14], "600 K": [0.021, 0.21, 1.9, 12], "900 K": [0.016, 0.16, 1.5, 11]}, "conductivity_over_relaxation_time_by_axis_1e18_per_ohm_m_s": {"a": {"300 K": [0.035, 0.34, 3.1, 18], "600 K": [0.027, 0.27, 2.5, 16], "900 K": [0.02, 0.2, 1.9, 13]}, "c": {"300 K": [0.012, 0.12, 1.1, 5.4], "600 K": [0.0092, 0.091, 0.84, 5.2], "900 K": [0.0071, 0.071, 0.68, 5.2]}}, "fermi_level_below_the_valence_band_top_eV": {"300 K": [-0.08, -0.02, 0.06, 0.23], "600 K": [-0.24, -0.11, 0.02, 0.21], "900 K": [-0.42, -0.24, -0.06, 0.17]}, "conductivity_mass_in_electron_masses": {"300 K": [1.0, 1.1, 1.2, 2.1], "600 K": [1.3, 1.4, 1.5, 2.3], "900 K": [1.8, 1.8, 1.9, 2.7]}, "seebeck_mass_in_electron_masses": {"300 K": [1.0, 1.0, 1.1, 1.4], "600 K": [1.2, 1.2, 1.2, 1.5], "900 K": [1.3, 1.3, 1.4, 1.5]}, "highest_power_factor_over_relaxation_time_1e10_W_per_m_K2_s": {"300 K": 4.1, "600 K": 11, "900 K": 17}, "doping_at_that_power_factor_per_cm3": {"300 K": 9e+19, "600 K": 3e+20, "900 K": 5e+20}, "seebeck_coefficient_at_that_power_factor_microvolt_per_K": {"300 K": 137, "600 K": 146, "900 K": 159}, "gap_of_these_bands_eV": 2.28}, "structure": {"cell": {"a": 6.256, "c": 7.099}, "sites": [["Ba", "1a", 0, 0, 0], ["Ba", "2d", "1/3", "2/3", 0.3818], ["Sr", "1b", 0, 0, 0.5], ["Sn", "2d", "1/3", "2/3", 0.8617], ["O", "6i", 0.1772, 0.8228, 0.7043]], "relaxed_in": "r²SCAN", "starting_structure": "a calculated one from the Alexandria database"}, "ground_state": {"method": "r²SCAN", "program": "dft", "energy_above_hull_meV_per_atom": 14, "magnetic_order": "none"}, "notes_on_the_results": {"notes": ["The bands have a gap of 2.28 eV, against a gap of 2.28 eV without spin–orbit coupling.", "Within 0.3 eV of their top, the valence bands have maxima at Γ (one valley)."]}, "run_times": {"this_property": ["r²SCAN+SOC single point with band energies, 3 runs (12 atoms, 4×4×4 k-mesh): from 8 s (bands at 27 k-points) to 26 s (bands at 82 k-points) on 16 vCPUs, summing to 44 s.", "BoltzTraP2, band interpolation and Boltzmann transport (12 atoms, 6 bands, 77 irreducible k-points): 5 s on 4 vCPUs (AMD EPYC).", "BoltzTraP2, band interpolation and search for valleys (12 atoms, 6 bands, 77 irreducible k-points): 3 s on 4 vCPUs (AMD EPYC).", "Together these used 12 vCPU-minutes."]}}